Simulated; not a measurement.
{"formula": "Cs2NaMn(CN)6", "space_group": "P2_1/c", "property": "band gap", "method": {"name": "HSE06, without phonons or spin–orbit coupling", "program": "dft", "known_error": "In our tests on 44 magnetic insulators of 3d metals, HSE06 missed the measured gap, mostly an edge of absorption, by 0.7 eV on average, and was usually too wide."}, "notes": ["Excitations within a partly filled d shell can absorb light far below this gap.", "The remaining notes are on the crystal's structure and ground state.", "r²SCAN can choose the wrong magnetic order, or give one to a crystal that really has none."], "caution": "The crystal's structure or ground state is in some doubt; see the notes after the results.", "structure": {"cell": {"a": 7.459, "b": 7.89, "c": 13.202, "beta": 124.44}, "sites": [["Cs", "4e", 0.2357, 0.0612, 0.7513], ["Na", "2a", 0, 0, 0], ["Mn", "2d", 0.5, 0, 0.5], ["C", "4e", 0.263, 0.1432, 0.4769], ["C", "4e", 0.3326, 0.7086, 0.9735], ["C", "4e", 0.372, 0.0112, 0.3234], ["N", "4e", 0.1231, 0.2288, 0.4623], ["N", "4e", 0.2337, 0.6681, 0.457], ["N", "4e", 0.2959, 0.0204, 0.2184]], "relaxed_in": "r²SCAN", "starting_structure": "a calculated one from the Materials Project"}, "values": {"band_gap_eV": 2.58, "gap_type": "direct", "valence_top_at": "Γ", "conduction_bottom_at": "Γ", "least_direct_gap_eV": 2.58}, "ground_state": {"method": "r²SCAN", "program": "dft", "energy_above_hull_meV_per_atom": 138, "band_gap_eV": 0.71, "magnetic_order": "ferromagnetic", "kind_of_order_is_decided_in_this_method": false}, "notes_on_the_results": {"notes": ["Both edges belong to the minority spin.", "The remaining notes are on the crystal's structure and ground state.", "The magnetic order is undecided, since the lowest states are too close to rank with confidence. The spins lie 7.5 Å or more apart and hardly couple, so they would be paramagnetic at all but the lowest temperatures.", "The gap depends on the order: in r²SCAN and on the same k-points, another state, with opposed spins and no net moment, has a gap that is 0.06 eV wider."]}, "run_times": {"this_property": ["HSE06 single point with band energies (32 atoms, 12 k-points, bands at 6 k-points, spin-polarised): 2.1 min on 16 vCPUs (AMD EPYC)."]}}